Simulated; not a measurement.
{"film": "amorphous Ga–Zn oxide (Ga:Zn = 1:2)", "defect": "one added H", "series": "Added H atoms in amorphous Ga–Zn oxide (Ga:Zn = 1:2), from site to site", "method": "Plane-wave PAW DFT in our DFT code, at the one k-point (¼, ¼, ¼) and at the film's own fixed lattice. r²SCAN found the structures, with the middle of a smooth cutoff at 330 eV in the searches and then at 540 eV. HSE06, DD-PBE0 and HISS are single points at those structures, at 510 eV. DD-PBE0 has 1/ε∞ = 0.302 of exact exchange, by the film's calculated ε∞, and HISS is a double range-separated hybrid. An even number of electrons was relaxed without spin, and then tested for a lower magnetic state in r²SCAN, but in the hybrids only at saddles with a narrow gap. \"HSE06, relaxed\" is no single point, but has each structure converged again in HSE06. At each charge DFT relaxed starting structures about the site, and for a full shell that stayed there a learned potential proposed more. The lowest form at the site was taken, which needn't be the lowest in the cell. Where hops were searched, it then settled, step by step, into any lower minimum that it reaches with its electrons kept, either over less than 0.2 eV or, if that minimum is no hop away, by a way no higher than its lowest hop. Values are for the settled form unless they say otherwise. H was searched throughout one sphere, of radius 3.5 Å about an O, so its forms lie at different places. At +1 it's a hydroxyl. At −1 it was searched as H⁻ on metal, and separately as a hydroxyl beside two electrons that metals trap within 4.2 Å of the H, and a level takes the lower of those in each method unless it says otherwise. That second search mostly began by drawing two metals together as the O between them made way. It had no learned potential, hops or settling, so how fast its form arises is unknown, and charge 0 wasn't started from it. A formation energy has the Fermi level at the conduction edge, counts O from ½O₂ and H from ½H₂ at rest, and has Kumagai and Oba's correction for a charge's images. A level (q/q′) is the Fermi level at which those charges tie. Levels are counted from the same method's conduction edge in the perfect cell, with its atoms at rest, so a negative one is in the gap and a positive one in the band. That edge is at Γ, from a 2×2×2 mesh. Electrons that spread over more than a quarter of the atoms are the band's, and give no value. Atoms' shares and charges, lengths and harmonic wavenumbers are r²SCAN's. A free energy adds the ideal gas and three modes for each atom that comes or goes, and no other change in the film's vibrations or edges. To see whether the glass itself had relaxed, each full shell's form was undone, with any missing O put back in the best of up to 25 holes. A form one hop away wasn't, and may include such a gain. It's the end of one of the lowest few hops, and others may end lower. In, Ga and Zn count as bonded to O within 2.65, 2.35 and 2.5 Å, and to H within 2.45, 2.2 and 2.25. A bond to O is broken or made if it passes that by 0.15 Å on both sides. Coordinates are in Å from the O, the vacant site, the H or the middle of two H.", "film's_making": "The film is modelled by 7 cubic, periodic and stoichiometric cells of 156 atoms, with no surface and no hydrogen of their own. A learned potential cooled each from a melt, at 30 K/ps from 1,900 to 700 K, at no pressure. Most compositions were cooled more slowly, but those like this one then tend to crystallise. 1 more of this film's cells was dropped for beginning to crystallise. r²SCAN relaxed the cells to zero pressure, though a cube keeps a shear stress of about 1 GPa, and aged them: it put a vacancy (neutral, and +2) or a proton at each O, or a hydride beside each metal atom, relaxed, undid that and relaxed again, and kept any form that was over 0.04 eV lower with no O–O or metal–metal bond. A wider search can still find lower ones. A sputtered or ALD film isn't made so, and its structure may differ.", "known_errors": "At 34 sites r²SCAN's search was repeated with twice the effort and another seed. Of their 60 forms, 49 kept their energy within 0.05 eV. Seven came out lower, by up to 0.4 eV (about 30% of r²SCAN's gap), and four higher, by up to 0.75. Forms in five compositions were relaxed again in cells eight times as large, in r²SCAN at the lower cutoff and with no new search. Some bare vacancies then gave their electrons to the band, and fell by 0.4 to 1.5 eV (30% of r²SCAN's gap or more), so the small cell can hold forms that a film wouldn't. They were all three neutral ones whose filled level lay within 0.3 eV of the conduction edge, three of 13 from there to 0.7, and seven of nine at +1 within 0.6, but none of 13 deeper forms. With electrons kept at the defect, 39 levels moved by 0.05 eV (root mean square; 4% of that gap), and 81 formation energies by 0.06, but 20 others, in which more than five atoms move over 0.5 Å, by 0.18 (15%). At the same structures, 16 r²SCAN levels differed in VASP by 0.04 eV, and 40 formation energies by 0.07 (root mean squares; 3 and 5% of the gap). From each method's conduction edge, 29 levels lay on average 0.57 eV higher in r²SCAN than in the RPA with G₀W₀'s edge, and 0.40 higher in HSE06 (19 and 14% of G₀W₀'s gap). DD-PBE0's and HISS's differed from the RPA's by 2 and 5% of it (root mean squares), though their gaps are 17% wider. Those tests were made before the hydroxyl was searched at −1. With about twice the starts its energy stayed within 0.05 eV at 17 of 24 sites, fell at six, by up to 0.3 eV (about 25% of r²SCAN's gap), and rose at one, by 0.4. A site then also starts from the whole cell's other minima, which lowered about one in eight, by a median of 0.3 eV and up to 1.2. Others may be missed by as much. In cells eight times as large, 20 forms with two electrons trapped beside one H were relaxed again too. Five of the nine whose filled level lay over r²SCAN's conduction edge or within 0.3 eV of it gave them to the band, but none of 11 deeper ones. With their electrons kept, their levels moved by 0.05 eV (root mean square; 3% of r²SCAN's gap). With the hydroxyl, 13 r²SCAN levels differed in VASP by 0.02 eV (2% of the gap), and 11 lay on average 0.57 eV over the RPA's, HSE06's 0.36 over, DD-PBE0's 0.04 under and HISS's 0.06 over (19, 12, 1 and 2% of G₀W₀'s gap). The correction for images puts its whole charge at the H, which by a model of two point charges lowers its level by about 0.02 eV.", "lab_check": "We found no measured thermodynamic level or formation energy of this defect in an amorphous film, so those and their trends with composition are unchecked. r²SCAN and HSE06 make H a shallow donor in crystalline ZnO, In₂O₃ and β-Ga₂O₃, as H or muonium is observed to be, while DD-PBE0 and HISS put its (+1/−1) level 0.3 eV under β-Ga₂O₃'s conduction edge. In dense amorphous InGaZnO₄ each method makes the lowest H⁺ stabler than the lowest H⁻ up to the conduction edge, in all eight cells, and in HSE06 no neutral atom was stable at any of 58 sites, as measured carriers and muons imply. A hydroxyl beside two trapped electrons, which was searched after that check, is stabler than the cell's lowest H⁺ at the edge in one of them in DD-PBE0 and HISS, and in none in r²SCAN or HSE06. With no bar set, H⁻'s filled level there (at the 50 or so sites where it stood out from the valence band) was on average 27% shallower in HSE06 than a measured state that grows with H but may be OH's, and 3 to 6% deeper in HISS and DD-PBE0. Five of hydrogen's harmonic wavenumbers in crystalline ZnO and In₂O₃ were 5.3% from measured ones in r²SCAN (root mean square, with the stretches' anharmonicity taken out), which just misses our bar of 5%. HSE06's gap of amorphous InGaZnO₄ is 21% under measured ones, and DD-PBE0's and HISS's are 8 to 9% over.", "cell": {"atoms": "Ga24 Zn48 O84", "side_Å": 12.62, "film's_density_g/cm³": 5.14}, "site": "cell 7, site 122, an O that was chosen at random, apart from its cell's others", "cell's_gap_eV": {"r²SCAN": 1.58, "HSE06": 2.79, "DD-PBE0": 4.0, "HISS": 3.7, "HSE06, relaxed": 2.82}, "calculated_static_permittivity_in_the_correction": 10.6, "charges": [{"charge": "+1", "starting_structures": "58, of which 14 went to another place or bonding", "hydrogen_is": "a hydroxyl", "hydrogen": [{"nearest_O_Å": 0.969, "next_O_Å": 2.42, "between_those_O_Å": 2.77, "nearest_O's_metals": "Zn at 2.01 Å (4 O), Zn at 2.04 Å (4 O), Zn at 2.05 Å (4 O)", "Bader_charge_e": 0.59}], "from_the_chosen_site_Å": 3.38, "film's_change": {"furthest_move": "Zn by 1.48 Å", "move_over_0.5_Å": "1 Zn and 1 O", "bonds_broken": "1 Zn–O", "bonds_made": "1 Ga–O and 2 Zn–O"}, "atoms_within_3.5_Å_xyz": "H 0.00 0.00 0.00; O 0.25 0.87 0.35; Zn -0.88 0.84 2.05; O -2.12 -0.35 1.10; Zn -0.45 2.25 -0.92; Zn 2.24 0.97 0.85; O 2.80 -0.72 0.11; O -1.20 -2.41 -1.64; Zn -1.54 -2.03 1.87; O -2.36 1.67 -1.34; Zn 2.02 -2.13 1.26; O 0.33 -2.28 2.41; Ga -3.28 0.60 0.01; O 0.89 -1.16 -3.16; O 0.46 2.10 -2.75", "H's_wavenumbers_cm⁻¹": [3706, 917, 697], "formation_energy_eV": {"r²SCAN": -0.7, "HSE06": -0.45, "DD-PBE0": 0.04, "HISS": -0.14, "HSE06, relaxed": -0.41}, "of_which_the_images'_correction_in_r²SCAN_eV": 0.11, "to_add_for_a_free_energy_eV": {"for its H, against 0.05 bar of H₂": {"100 °C": 0.45}}}, {"charge": "0", "searched_without": "any start from the hydroxyl beside trapped electrons, which with one electron may be a form too, and the lowest", "starting_structures": "2, of which 1 trapped their charge elsewhere in the film and 1 gave electrons to the conduction band", "no_form": "r²SCAN found none here, and the hybrids weren't tried."}, {"charge": "−1", "searched_as": "H⁻ on metal", "starting_structures": "45, of which 13 went to another place or bonding and 6 gave electrons to the conduction band", "hydrogen_is": "H on metal", "hydrogen": [{"nearest_O_Å": 2.256, "its_metals": "Ga at 1.52 Å (3 O)", "Bader_charge_e": -0.33}], "from_the_chosen_site_Å": 3.16, "film's_change": {"furthest_move": "Ga by 2.06 Å", "move_over_0.5_Å": "2 Ga, 5 Zn and 7 O", "bonds_broken": "5 Ga–O and 3 Zn–O", "bonds_made": "4 Ga–O and 8 Zn–O"}, "atoms_within_3.5_Å_xyz": "H 0.00 0.00 0.00; Ga -0.51 -0.10 1.43; O 1.22 -0.29 -1.87; Ga 2.20 0.93 -0.90; O 1.17 2.42 -0.62; O -1.47 -1.70 1.65; O -1.28 1.44 2.16; Zn -0.25 0.32 -2.90; O 0.78 -0.35 2.82; O -1.55 1.55 -1.99; O 1.72 -2.34 0.75; Zn 1.89 -1.99 -1.26; Ga 2.34 -0.96 1.82; O 3.02 0.38 0.70", "H's_wavenumbers_cm⁻¹": [2093, 614, 529], "formation_energy_eV": {"r²SCAN": 0.54, "HSE06": 0.44, "DD-PBE0": -0.01, "HISS": 0.35, "HSE06, relaxed": 0.43}, "of_which_the_images'_correction_in_r²SCAN_eV": 0.1}, {"charge": "−1", "searched_as": "a hydroxyl beside two trapped electrons", "starting_structures": "88, of which 19 gave electrons to the conduction band, 30 went to another place or bonding and 6 trapped their charge elsewhere in the film, but the structure given came from a search of the whole cell, whose runs are in that one's record", "hydrogen_is": "a hydroxyl", "hydrogen": [{"nearest_O_Å": 0.968, "next_O_Å": 2.51, "between_those_O_Å": 3.3, "nearest_O's_metals": "Zn at 2.05 Å (4 O), Ga at 2.19 Å (5 O), Zn at 2.19 Å (5 O)", "Bader_charge_e": 0.55}], "trapped_electrons": {"of_the_highest_filled_level": "Ga with 3 O has 18% (and gains 0.77 e), Zn with 3 O has 12% (and gains 0.23 e), Zn with 3 O has 10% (and gains 0.23 e)", "closest_of_those_metals": "Ga–Zn at 2.60 Å, against 3.30 in the perfect film"}, "from_the_chosen_site_Å": 2.88, "film's_change": {"furthest_move": "O by 2.61 Å", "move_over_0.5_Å": "1 O, 1 Ga and 3 Zn", "bonds_broken": "2 Ga–O and 3 Zn–O", "bonds_made": "1 Ga–O and 5 Zn–O"}, "atoms_within_3.5_Å_xyz": "H 0.00 0.00 0.00; O 0.76 0.17 -0.57; Zn -0.40 0.60 -2.38; O -1.73 1.28 1.30; Zn 2.30 -1.12 -0.19; O -1.91 -1.52 1.08; Ga 1.38 2.26 -0.38; Zn -0.17 1.21 2.40; Ga -0.28 -2.07 1.74; Zn -2.15 1.79 -0.46; O 1.11 -2.53 0.66; O -2.24 0.38 -1.75; O 1.08 2.34 1.46; O -0.05 2.49 -1.63; O 0.45 -0.80 2.96; Ga -2.91 -0.04 1.70", "H's_wavenumbers_cm⁻¹": [3691, 884, 647], "trapped_electrons'_Kohn–Sham_level_eV": {"r²SCAN": -0.56, "HSE06": -1.33, "DD-PBE0": -2.41, "HISS": -1.9, "HSE06, relaxed": -1.35}, "formation_energy_eV": {"r²SCAN": 0.4, "HSE06": 0.18, "DD-PBE0": -0.24, "HISS": 0.12, "HSE06, relaxed": 0.17}, "of_which_the_images'_correction_in_r²SCAN_eV": 0.1, "to_add_for_a_free_energy_eV": {"for its H, against 0.05 bar of H₂": {"100 °C": 0.44}}}], "level_(+1/−1)_from_the_conduction_edge_eV": {"r²SCAN": 0.55, "HSE06": 0.32, "DD-PBE0": -0.14, "HISS": 0.13, "HSE06, relaxed": 0.29}, "that_level_with_each_form_at_−1_eV": {"searched as H⁻ on metal": {"r²SCAN": 0.62, "HSE06": 0.44, "DD-PBE0": -0.02, "HISS": 0.24, "HSE06, relaxed": 0.42}, "searched as a hydroxyl beside two trapped electrons": {"r²SCAN": 0.55, "HSE06": 0.32, "DD-PBE0": -0.14, "HISS": 0.13, "HSE06, relaxed": 0.29}}, "stable_charge_at_the_conduction_edge,_before_any_hop": {"r²SCAN": "+1", "HSE06": "+1", "DD-PBE0": "−1", "HISS": "+1", "HSE06, relaxed": "+1"}, "those_methods_agree_on_it": false, "notes": ["In the first form at −1, the film doesn't go back once the defect is undone, but in r²SCAN stays 0.91 eV over where it began.", "In the second form at −1, the film doesn't go back once the defect is undone, but in r²SCAN stays 0.61 eV over where it began."], "note_on_the_runs": "A run of rough relaxations has up to four, with the time of all and the steps of the longest.", "run_times": ["rough r²SCAN relaxations of a search, in our DFT code, 56 runs (156 to 157 atoms): 72 to 2,155 s each on 4 vCPUs (AMD EPYC, Intel Xeon).", "relaxations with a learned potential, and not DFT, 2 runs (157 atoms): 5 to 6 s each on one shared H100.", "r²SCAN relaxation and single point, in our DFT code, 4 runs (156 to 157 atoms): 125 to 547 s each on 8 vCPUs (AMD EPYC, Intel Xeon).", "single points in HSE06, DD-PBE0, HISS, with the search for lower states, in our DFT code, 3 runs (157 atoms): 39 to 68 s each on one H100.", "HSE06 relaxation and single point, in our DFT code, 3 runs (157 atoms): 23 to 27 s each on one H100.", "r²SCAN force constants by finite differences, in our DFT code, 3 runs (157 atoms): 165 to 628 s each on 8 vCPUs (AMD EPYC, Intel Xeon).", "the molecule H₂ in each method, in our DFT code (2 atoms): 42 s on one H200.", "rough r²SCAN relaxations of a search, in our DFT code (156 atoms): 7 s on one H200.", "r²SCAN relaxation and single point, in our DFT code (156 atoms): 10 s on one H200.", "single points in HSE06, DD-PBE0, HISS, with the search for lower states, in our DFT code (156 atoms): 34 s on one H200.", "HSE06 relaxation and single point, in our DFT code (156 atoms): 20 s on one H200.", "single points in r²SCAN, HSE06, DD-PBE0, HISS, with the search for lower states, in our DFT code (156 atoms): 102 s on one H200.", "single points in HSE06, with the search for lower states, in our DFT code (156 atoms): 30 s on one H200."]}